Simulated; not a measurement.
{"formula": "Cs2K2PuO6", "space_group": "C2/m", "property": "effective masses", "method": {"name": "r²SCAN without spin–orbit coupling or phonons, as the bare bands' conductivity masses, averaged over each edge's carriers at 300 K", "program": "The DFT code and BoltzTraP2 26.3.1"}, "notes": ["A carrier's mass is the harmonic mean over directions.", "The distance to the next band is the least at one k-point, among the states within 0.1 eV of the edge.", "Values are capped at 50 mₑ. A heavier mass is only rough, and the interpolation's noise can make it far too light.", "In reality an actinide's 5f bands are much changed by spin–orbit coupling and by correlation, which are left out, so the figures for any edge that is made of them are only a rough guide.", "Coordinates of k are in the reciprocal axes of the conventional cell.", "The remaining notes are on the crystal's structure and ground state.", "The ground state's two gaps alone don't show whether spin–orbit coupling has inverted the bands.", "Where empty 5f levels set the gap, that in r²SCAN can be far narrower than a hybrid functional's, and we haven't tested it against measurement.", "With spin–orbit coupling a gap in r²SCAN is usually too narrow, unless the bands are inverted, so it needn't be nearer the real one than the gap without."], "caution": "Some of these results are doubtful; see the notes after them.", "values": {"electron_mass_mₑ": "over 50", "electron_masses_by_direction_mₑ": {"along b": "over 50", "at 19° from a": "over 50", "at 19° from the normal to the ab plane": "over 50"}, "electron_density_of_states_mass_mₑ": 45, "effective_density_of_conduction_states_at_300_K_per_cm3": 7.7e+21, "conduction_bottom_at": "zone-boundary point k = (0, 1, 0)", "distance_to_the_next_conduction_band_eV": 1.09, "hole_mass_mₑ": 4.7, "hole_masses_by_direction_mₑ": {"at 4° from the normal to the ab plane": 2.8, "along b": 4.8, "at 4° from a": 15}, "hole_density_of_states_mass_mₑ": 9.3, "effective_density_of_valence_states_at_300_K_per_cm3": 7.1e+20, "valence_top_at": "near k = (0.36, 0, 0.37)", "distance_to_the_next_valence_band_eV": 0.0}, "structure": {"cell": {"a": 6.785, "b": 10.812, "c": 6.997, "beta": 110.19}, "sites": [["Cs", "4g", 0, 0.1847, 0], ["K", "4h", 0, 0.3438, 0.5], ["Pu", "2c", 0, 0, 0.5], ["O", "4i", 0.1754, 0, 0.3242], ["O", "8j", 0.1784, 0.13, 0.6694]], "relaxed_in": "r²SCAN", "starting_structure": "a calculated one from the Alexandria database"}, "ground_state": {"method": "r²SCAN", "program": "dft", "energy_above_hull_meV_per_atom": 105, "magnetic_order": "none"}, "notes_on_the_results": {"notes": ["The conduction band comes within 0.02 eV of its bottom at a point near k = (0.36, 0, 0.37) too.", "Electrons, whose edge lies at the zone-boundary point k = (0, 1, 0): 6800 mₑ along b, 14000 at 19° from a and 25000 at 19° from the normal to the ab plane, with a harmonic mean of 12000. Their band comes within 0.02 eV of that edge at a point near k = (0.36, 0, 0.37), where the gap counts as direct. Their density-of-states mass, with all bands and valleys, is 45.4 mₑ. At the edge's own wavevector, the next band lies 1.14 eV higher. Among the states within 0.1 eV of the edge, that vertical distance falls to about 1.09 eV.", "With spin–orbit coupling the conduction bottom is at Γ, so the electrons' masses may differ from these.", "The gap of these bands, 0.77 eV, is well under HSE06's with spin–orbit coupling, 2.17, so their edges may be other states than the real ones, or have other shapes."], "on_the_method": {"known_error": "We have no test on bands as narrow as its electrons' and holes', whose masses depend strongly on the functional, and whose real carriers often hop as small polarons."}}, "run_times": {"this_property": ["r²SCAN single point with band energies, 5 runs (11 atoms, 100 k-points): from 8 s (bands at 67 k-points) to 27 s (bands at 320 k-points) on 16 vCPUs (Intel Xeon), summing to 87 s.", "r²SCAN single point with band energies (11 atoms, 100 k-points, bands at 2 k-points): 23 s on 4 vCPUs (Intel Xeon).", "BoltzTraP2, band interpolation and Boltzmann transport (11 atoms, 7 bands, 597 irreducible k-points): 7 s on 4 vCPUs (AMD EPYC).", "Together these used 25 vCPU-minutes."]}}